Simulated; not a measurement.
{"material": "amorphous Ge₄₅Se₅₅", "family": "infrared chalcogenide glasses", "design": {"base": "Ge", "second": "Se", "second_percent": 55, "third": null, "third_percent": 0, "fourth": null, "fourth_percent": 0}, "nominal_atomic_percent": {"Ge": 45.0, "Se": 55.0}, "method": "One cell of this glass, which learned potentials quenched from the melt and DFT then relaxed. One cell's values scatter about the glass's. The melts were cooled under a load, which was chosen to bring six trial glasses near their measured densities. So fast a quench leaves more disorder than a real glass has, and the composition may really crystallise or unmix. VASP then calculated the cells in r²SCAN+rVV10 at one k-point, without spin. A cell counts as relaxed if no force is over 0.15 eV/Å. A learned potential proposes how the ions follow a strain or a field, and directions in which it slides are pinned. That can leave one cell's modulus a fifth too high. The moduli are Voigt's averages, an upper bound. Neighbours are counted within 0.4 Å of the sum of their covalent radii but not across four-membered rings, and their means are over the atoms. The mean bond length averages each kind of bond's median. The formation energy is from the elements' crystals and molecules, whose runs had their own cutoff and k-meshes, with no correction. The electrons' responses are plain r²SCAN's. The spectrum is of independent electrons on a finer mesh, with the empty bands raised by HSE06's shift. Tauc's line is fitted where α is 100,000 to 400,000 per cm. The index is at 1550 nm, from that spectrum alone. The index leaves out the defects' absorption, below the Tauc gap or under 0.25 eV in r²SCAN. A nearly gapless cell's index can be a fifth from the others'.", "check_against_measurements": {"summary": "Against measurements on chalcogenide films and glasses, this method's mean error, and its root-mean-square error in a change, were: density 3% low and 4% (32 cases, and 1 with no value); Young's modulus 14% low and 20% (32 cases); index 7% high and 11% (18 cases); dielectric constant κ 4% high and 24% (8 cases, and 2 with no value); Tauc gap 22% low and 29% (27 cases). Over amorphous materials of all sorts, they were 1% high and 2% for 50 bond lengths, and 1% high and 13% for 53 coordination numbers. Between like materials the Tauc gap did no better than predicting no change. There were too few cases to judge dielectric constant κ. No formation energy or thermal conductivity was compared.", "properties": {"density": {"bar": "met", "least_change_taken_as_resolved": "10%"}, "Young's modulus": {"bar": "missed, with an error in a change of 20%, against a bar of 13% and 44% for predicting no change", "least_change_taken_as_resolved": "22%"}, "refractive index": {"bar": "missed, with an error in a change of 11%, against a bar of 3.5% and 22% for predicting no change", "least_change_taken_as_resolved": "13%"}, "mean bond length": {"bar": "missed, with an error in a change of 2.7% among films, against a bar of 2% and 22% for predicting no change", "least_change_taken_as_resolved": "4%"}, "mean coordination number": {"bar": "missed, with an error in a change of 13% (15% among films), against a bar of 10% and 69% for predicting no change", "least_change_taken_as_resolved": "17%"}}, "failed": {"Tauc gap, between like materials": "an error in a change of 29%, against a bar of 9% and 24% for predicting no change"}}, "atoms_in_the_cell": {"Ge": 45, "Se": 55}, "density_g_per_cm3": 4.618, "youngs_modulus_gpa": 24.728, "mean_coordination": 2.88, "mean_bond_length_angstrom": 2.475, "formation_energy_ev_per_atom": -0.16, "static_dielectric_constant": 17.694, "refractive_index": 3.09, "tauc_gap_ev": 1.08, "bulk_modulus_gpa": 20.532, "shear_modulus_gpa": 9.516, "electronic_dielectric_constant": 9.04, "hse06_gap_between_levels_at_gamma_ev": 1.363, "failures": [], "structure_from_the_learned_potential": {"cubic_cell_side_angstrom": 13.931, "positions_angstrom": {"Ge": [[4.632, 9.734, 7.524], [10.783, 0.602, 5.161], [13.762, 5.393, 6.532], [10.889, 0.384, 8.838], [7.38, 0.164, 2.733], [6.871, 9.781, 12.532], [11.554, 8.859, 10.352], [3.428, 7.921, 2.348], [8.193, 7.32, 10.324], [4.928, 4.485, 2.923], [2.762, 3.743, 7.576], [4.359, 6.675, 5.88], [4.899, 13.243, 13.056], [2.21, 10.282, 0.489], [7.382, 10.447, 2.263], [5.916, 12.074, 5.541], [5.736, 1.955, 7.904], [9.042, 5.232, 2.54], [10.405, 11.755, 0.597], [9.829, 3.642, 7.018], [10.992, 6.755, 4.897], [6.599, 7.498, 13.879], [3.555, 4.374, 13.8], [13.085, 9.024, 6.944], [12.836, 0.506, 3.719], [0.458, 10.28, 12.69], [13.592, 4.126, 11.127], [13.254, 12.741, 6.931], [5.279, 6.476, 8.196], [0.003, 7.976, 10.304], [2.595, 0.429, 9.676], [9.432, 3.695, 11.077], [8.301, 1.106, 4.925], [13.253, 2.007, 0.404], [1.092, 11.854, 3.835], [4.023, 11.884, 1.124], [7.388, 2.294, 0.523], [9.873, 0.618, 12.186], [9.179, 8.76, 2.4], [2.79, 1.728, 3.028], [0.981, 6.729, 13.697], [1.562, 1.26, 13.164], [10.935, 10.77, 12.129], [5.92, 12.32, 9.474], [10.778, 1.366, 0.457]], "Se": [[3.505, 1.928, 0.555], [7.768, 1.83, 11.92], [6.819, 10.099, 6.784], [11.391, 1.968, 10.877], [12.978, 12.125, 12.39], [11.034, 9.365, 7.994], [4.347, 4.528, 9.217], [1.276, 9.409, 2.485], [0.612, 7.406, 7.924], [3.296, 1.504, 7.113], [2.739, 5.064, 2.151], [8.506, 3.037, 8.866], [3.343, 8.797, 5.691], [13.289, 12.71, 2.177], [3.834, 11.88, 8.122], [0.498, 3.697, 8.212], [0.69, 10.804, 6.846], [12.813, 8.265, 4.727], [9.877, 13.872, 2.163], [13.065, 8.403, 13.306], [5.108, 2.375, 3.875], [2.439, 13.104, 12.342], [9.57, 3.507, 0.582], [9.106, 7.19, 0.618], [5.937, 6.281, 4.126], [7.801, 11.57, 0.179], [3.265, 8.207, 13.736], [7.638, 6.633, 8.083], [8.282, 3.502, 5.225], [5.086, 0.731, 10.111], [1.798, 2.613, 11.2], [11.026, 12.376, 6.17], [1.434, 9.854, 10.554], [11.702, 2.181, 6.79], [13.22, 13.499, 9.119], [1.312, 6.163, 11.229], [7.26, 13.897, 6.849], [13.126, 4.255, 13.601], [8.102, 9.694, 10.453], [6.052, 4.528, 0.747], [8.055, 11.906, 4.026], [4.36, 8.283, 9.386], [13.521, 2.551, 2.718], [6.76, 6.156, 11.796], [3.25, 13.118, 3.065], [11.414, 5.303, 3.138], [11.031, 10.17, 2.354], [2.632, 5.056, 5.578], [10.938, 5.811, 7.161], [4.967, 11.094, 11.692], [10.456, 6.743, 10.793], [8.898, 7.833, 4.597], [0.544, 0.31, 5.484], [5.063, 10.178, 2.608], [9.592, 12.541, 10.941]]}}, "structure_relaxed_by_dft": {"cubic_cell_side_angstrom": 13.988, "positions_angstrom": {"Ge": [[4.561, 9.77, 7.503], [10.802, 0.566, 5.226], [13.785, 5.34, 6.576], [10.782, 0.337, 9.01], [7.393, 0.184, 2.739], [7.017, 9.752, 12.5], [11.615, 8.904, 10.487], [3.345, 8.155, 2.408], [8.291, 7.339, 10.324], [4.963, 4.599, 2.869], [2.791, 3.739, 7.536], [4.348, 6.709, 5.87], [5.103, 13.241, 12.902], [2.173, 10.472, 0.364], [7.285, 10.393, 2.334], [5.804, 12.169, 5.518], [5.754, 1.943, 7.807], [9.004, 5.268, 2.518], [10.332, 11.806, 0.708], [9.84, 3.617, 7.058], [11.017, 6.719, 4.92], [6.677, 7.536, 13.905], [3.692, 4.388, 13.737], [13.066, 8.975, 7.015], [12.916, 0.5, 3.926], [0.358, 10.394, 12.696], [13.878, 3.958, 11.329], [13.136, 12.697, 7.034], [5.302, 6.506, 8.176], [13.957, 7.929, 10.36], [2.616, 0.402, 9.713], [9.474, 3.753, 11.075], [8.35, 1.094, 4.935], [13.511, 1.513, 0.487], [1.271, 11.951, 3.99], [4.066, 12.001, 0.976], [7.403, 2.403, 0.524], [9.82, 0.758, 12.405], [9.14, 8.78, 2.533], [2.953, 1.903, 2.65], [0.887, 6.887, 13.866], [1.9, 1.242, 13.15], [10.976, 10.985, 12.288], [5.923, 12.288, 9.346], [10.866, 1.579, 0.61]], "Se": [[4.02, 1.933, 0.302], [7.701, 1.999, 11.988], [6.731, 10.149, 6.699], [11.405, 1.972, 10.972], [13.022, 12.332, 12.54], [11.049, 9.363, 8.092], [4.336, 4.571, 9.197], [1.276, 9.694, 2.466], [0.577, 7.373, 7.996], [3.354, 1.521, 7.019], [2.783, 5.02, 2.032], [8.467, 3.095, 8.901], [3.25, 8.813, 5.701], [13.305, 12.606, 2.554], [3.735, 11.872, 8.147], [0.554, 3.67, 8.256], [0.565, 10.789, 6.828], [12.872, 8.189, 4.787], [9.871, 13.952, 2.195], [13.031, 8.56, 13.44], [5.162, 2.503, 3.837], [2.708, 13.117, 12.138], [9.531, 3.704, 0.551], [9.166, 7.275, 0.68], [5.942, 6.401, 4.101], [7.805, 11.527, 0.259], [3.168, 8.312, 13.806], [7.672, 6.675, 8.081], [8.295, 3.482, 5.243], [5.163, 0.662, 9.999], [2.138, 2.593, 11.099], [10.915, 12.384, 6.223], [1.337, 9.891, 10.581], [11.694, 2.14, 6.892], [13.057, 13.331, 9.269], [1.309, 6.203, 11.416], [7.246, 13.955, 6.836], [13.915, 3.879, 13.805], [8.246, 9.708, 10.409], [6.151, 4.691, 0.734], [7.933, 11.952, 4.043], [4.389, 8.312, 9.377], [13.524, 2.465, 2.809], [6.802, 6.242, 11.799], [3.2, 13.329, 2.79], [11.398, 5.268, 3.149], [10.953, 10.255, 2.504], [2.646, 5.071, 5.537], [11.008, 5.778, 7.189], [5.126, 11.033, 11.665], [10.526, 6.717, 10.831], [8.95, 7.876, 4.751], [0.47, 0.29, 5.765], [4.938, 10.304, 2.651], [9.474, 12.729, 11.156]]}}, "run_times": ["melt and quench on a learned NEP in LAMMPS, and an anneal on PET-MAD-S 1.6, 6 runs (100 atoms): 1,079 to 1,331 s each on 4 vCPUs (AMD EPYC).", "r²SCAN+rVV10 relaxation in VASP, 6 runs (100 atoms): 503 to 669 s each on 16 vCPUs (AMD EPYC, Intel Xeon).", "r²SCAN response to a field in VASP, 4 runs (100 atoms): 1,358 to 2,165 s each on 16 vCPUs (AMD EPYC, Intel Xeon).", "r²SCAN+rVV10 force constants in VASP, 4 runs (100 atoms): 426 to 824 s each on 16 vCPUs (AMD EPYC, Intel Xeon).", "r²SCAN+rVV10 elastic constants in VASP, 6 runs (100 atoms): 595 to 1,109 s each on 16 vCPUs (AMD EPYC).", "HSE06 levels in VASP, 4 runs (100 atoms): 145 to 193 s each on 16 vCPUs (AMD EPYC).", "r²SCAN optical spectrum in VASP, 4 runs (100 atoms): 332 to 570 s each on 16 vCPUs (AMD EPYC)."]}